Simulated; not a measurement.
{"formula": "CaSn3Se4", "space_group": "Pm", "property": "band gap", "method": {"name": "HSE06, without phonons or spin–orbit coupling, but for the values that name the coupling", "program": "dft", "known_error": "In our tests on 27 semiconductors to which it gave under 1 eV, HSE06 missed the measured gap by 0.2 eV on average."}, "notes": ["HSE06's band edges were sought on its k-mesh, at points where the ground state's bands lie at or near their edges, and where its own levels pointed to a narrower gap. So a place that symmetry doesn't fix is usually taken from those bands, and is only rough.", "The change that spin–orbit coupling makes to the gap is from HSE06 made self-consistent with it.", "In our tests on 16 gaps under 4 eV, HSE06 with the coupling was 0.2 eV narrower than measured on average, and it can be 1 eV narrower in an ionic crystal.", "Coordinates of k are in the reciprocal axes of the conventional cell."], "structure": {"cell": {"a": 4.314, "b": 4.197, "c": 11.948, "beta": 96.36}, "sites": [["Ca", "1a", 0, 0, 0], ["Sn", "1a", 0.1027, 0, 0.5094], ["Sn", "1b", 0.4648, 0.5, 0.7503], ["Sn", "1b", 0.5771, 0.5, 0.2527], ["Se", "1a", 0.1198, 0, 0.2547], ["Se", "1a", 0.8923, 0, 0.7557], ["Se", "1b", 0.4962, 0.5, 0.9849], ["Se", "1b", 0.6787, 0.5, 0.4835]], "relaxed_in": "r²SCAN+rVV10", "starting_structure": "a calculated one from the Open Quantum Materials Database"}, "values": {"band_gap_eV": 0.62, "gap_type": "indirect", "valence_top_at": "near k = (0.44, 0, −0.32)", "conduction_bottom_at": "near k = (0, 0.41, 0)", "least_direct_gap_eV": 0.76, "least_direct_gap_at": "near k = (0.46, 0, −0.34)", "band_gap_with_spin_orbit_eV": 0.55, "least_direct_gap_with_spin_orbit_eV": 0.67}, "ground_state": {"method": "r²SCAN+rVV10", "program": "dft", "energy_above_hull_meV_per_atom": 43, "band_gap_eV": 0.46, "band_gap_with_spin_orbit_eV": 0.39, "magnetic_order": "none"}, "run_times": {"this_property": ["HSE06 single point with band energies, 2 runs (8 atoms): 12 s (18 k-points, bands at 3 k-points) and 43 s (98 k-points, bands at 12 k-points) on 16 vCPUs (AMD EPYC).", "HSE06+SOC single point with band energies (8 atoms, 18 k-points, bands at 3 k-points): 75 s on 16 vCPUs (AMD EPYC).", "Together these used 35 vCPU-minutes."]}}